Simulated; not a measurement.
{"formula": "InAsO3", "space_group": "R3m", "property": "lattice thermal conductivity", "of": {"temperature_K": 300}, "method": {"name": "the phonons' Boltzmann equation with three-phonon, four-phonon and isotope scattering, and wave-like tunnelling between branches, on forces from r²SCAN", "program": "The DFT code, phono3py 4.13 and FourPhonon 1.3, with our own scripts for the force constants", "known_error": "In our test of r²SCAN near 300 K on 44 crystals that are bonded in three dimensions, it lay typically 13% above single crystals' measured values and 50% above polycrystals', and one in ten was off by a factor of 2."}, "notes": ["The crystal is taken as perfectly ordered, and any mixing of its elements on one kind of site, as in a solid solution, would usually lower the conductivity, and greatly if their masses differ widely.", "The conductivity is a mean over directions, for the perfect lattice as it is at 0 K, whether or not that survives to this temperature.", "The force constants were fitted to the forces in 166 randomly displaced supercells, with Born charges found by perturbation theory with r²SCAN.", "The strongest bonds set the cubic forces' share, which says little of a loosely held atom.", "The carriers' medians are weighted by the heat that each mode carries, and that of the free path needn't be the product of the other two. These medians follow whichever modes still carry the heat, so more scattering can raise them.", "Branches are counted from the lowest at each wavevector.", "The phonons' mesh has 2,541 wavevectors, and a listed mode's share of the heat is that of all its equivalent wavevectors together. The modes nearest Γ also stand for the longer waves that the mesh misses, so their shares, and those of the lowest frequencies, depend on the mesh.", "Tunnelling between branches is in the conductivity, and is left out of the shares of the heat and of the medians.", "Wavevectors q are in the reciprocal axes of the conventional cell.", "The remaining notes are on the crystal's structure and ground state.", "The gap in r²SCAN is typically 20 to 30% too narrow, by our tests."], "structure": {"cell": {"a": 5.813, "c": 7.986}, "sites": [["In", "3a", 0, 0, 0], ["As", "3a", 0, 0, 0.3554], ["O", "9b", 0.1885, 0.8115, 0.8898]], "relaxed_in": "r²SCAN", "starting_structure": "a calculated one from the Alexandria database"}, "values": {"conductivity_W_per_m_K": 6.9, "conductivity_by_axis_W_per_m_K": {"a": 7.2, "b": 7.2, "c": 6.3}, "isotopically_pure_conductivity_W_per_m_K": 6.9, "conductivity_in_100_nm_grains_W_per_m_K": 4.0, "conductivity_by_axis_within_one_100_nm_grain_W_per_m_K": {"a": 4.6, "b": 4.6, "c": 2.8}, "frequency_below_which_heat_is_carried_in_100_nm_grains_cm-1": {"50%": 67, "90%": 122}, "percent_of_heat_by_the_lowest_three_branches_in_100_nm_grains": 91, "lattice_thermal_diffusivity_mm2_per_s": 3.3, "isochoric_heat_capacity_MJ_per_m3_K": 2.07, "heat_carriers": {"median_free_path_nm": 56, "median_speed_km_per_s": 2.4, "median_lifetime_ps": 21, "percent_of_heat_capacity_that_carries_half_the_heat": 0.97}, "frequency_below_which_heat_is_carried_cm-1": {"50%": 42, "90%": 103}, "percent_of_heat_by_frequency_cm-1": {"0 to 20": 8, "20 to 40": 37, "40 to 60": 17, "60 to 80": 14, "80 to 100": 13, "100 to 120": 4, "120 to 140": 2, "over 140": 4}, "percent_of_heat_by_branch": {"1": 22, "2": 40, "3": 33, "4": 1, "5": 0, "6": 0, "7 to 15": 3}, "modes_that_carry_the_most_heat": [{"branch": 2, "at": "q = (1/11, 0, 1/7)", "equivalent_wavevectors": 6, "frequency_cm-1": 23, "speed_km_per_s": 2.9, "lifetime_ps": 290, "percent_of_heat": 7.0}, {"branch": 3, "at": "q = (1/11, 0, 0)", "equivalent_wavevectors": 6, "frequency_cm-1": 33, "speed_km_per_s": 5.5, "lifetime_ps": 62, "percent_of_heat": 6.2}, {"branch": 2, "at": "q = (0, 1/11, 1/7)", "equivalent_wavevectors": 6, "frequency_cm-1": 21, "speed_km_per_s": 2.6, "lifetime_ps": 170, "percent_of_heat": 3.5}, {"branch": 3, "at": "q = (0, 0, 1/7)", "equivalent_wavevectors": 2, "frequency_cm-1": 27, "speed_km_per_s": 4.4, "lifetime_ps": 130, "percent_of_heat": 3.0}, {"branch": 1, "at": "q = (1/11, 0, 1/7)", "equivalent_wavevectors": 6, "frequency_cm-1": 17, "speed_km_per_s": 2.0, "lifetime_ps": 200, "percent_of_heat": 2.5}, {"branch": 3, "at": "q = (0, 1/11, 1/7)", "equivalent_wavevectors": 6, "frequency_cm-1": 40, "speed_km_per_s": 4.8, "lifetime_ps": 36, "percent_of_heat": 2.4}, {"branch": 2, "at": "q = (1/11, 0, 0)", "equivalent_wavevectors": 6, "frequency_cm-1": 14, "speed_km_per_s": 2.2, "lifetime_ps": 120, "percent_of_heat": 2.0}, {"branch": 3, "at": "q = (1/11, 0, 1/7)", "equivalent_wavevectors": 6, "frequency_cm-1": 42, "speed_km_per_s": 5.3, "lifetime_ps": 24, "percent_of_heat": 2.0}], "heat_capacity_weighted_anharmonic_linewidth_percent_of_frequency": 3.4, "cubic_forces_at_classical_thermal_displacements_percent_of_harmonic": 15, "four_phonon_percent_of_heat_carrying_phonons_scattering": 13, "tunnelling_percent_of_conductivity": 2}, "ground_state": {"method": "r²SCAN", "program": "dft", "energy_above_hull_meV_per_atom": 39, "magnetic_order": "none"}, "notes_on_the_results": {"notes": ["The conductivity would be 16% higher without four-phonon scattering, and 1% lower in the relaxation-time approximation.", "Our own correction for the longest sound waves, which phono3py's mesh samples poorly, gives 12% of the conductivity.", "The grains' walls are taken to scatter every phonon. The conductivity in grains includes 0.14 W/(m K) of tunnelling, which was calculated again with the walls' scattering added to the modes' widths. The values by axis within one grain include tunnelling.", "By the fitted force constants, the lowest optical mode at Γ is 142 cm⁻¹, moving the atoms mostly perpendicular to c, with 100% of its kinetic energy on O; and the lowest mode of the waves that double the cell, at q = (1/2, 0, 1/2), is 52 cm⁻¹, moving the atoms mostly perpendicular to c, with 49% of its kinetic energy on In, 32% on As and 19% on O. A mode can be low because its atoms are heavy, so these shares needn't show which atom is held most loosely.", "A separate calculation of its harmonic spectrum, by frozen waves, found no imaginary mode at its own wavevectors."]}, "run_times": {"this_property": ["Drawing of randomly displaced supercells: 1 s on 4 vCPUs (AMD EPYC).", "r²SCAN single point, 170 runs: from 7 s (20 atoms, 2×2×2 k-mesh) to 20 s (30 atoms, 18 k-points) on 4 vCPUs (AMD EPYC), summing to 31 min.", "r²SCAN DFPT permittivity and Born charges with their ground state (5 atoms, 112 k-points, further k-points of its own for the field's response): 11 s on 4 vCPUs (AMD EPYC).", "phono3py and FourPhonon, phonon Boltzmann transport with three-phonon scattering and randomly sampled four-phonon processes, after a fit of force constants to given forces (5 atoms, 2,541 three-phonon q-points): 2.7 min on 16 vCPUs (AMD EPYC).", "Together these used 2.8 vCPU-hours."]}}